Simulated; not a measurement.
{"formula": "ScNbO4", "space_group": "P2/c", "property": "core-level shift in X-ray photoemission", "of": {"line": "Nb 3d", "reference": "niobium, in space group 229"}, "method": {"name": "r²SCAN without spin–orbit coupling, with a core electron taken out of one atom in a supercell of 48 atoms, and the valence electrons relaxed (ΔSCF). Our own script subtracts the reference crystal's result", "program": "VASP 6.6.1, with our DFT code and pydefect 0.10.1 for a charged supercell's images", "known_error": "In our tests on 16 lines of oxides with a gap, 11 shifts were 0.4 to 1.5 eV above the measured ones, by 1.1 on average, and the others, which were Ti's and those of the narrow-gap Bi₂O₂Se, were up to 0.8 below them."}, "notes": ["The hole leaves the supercell charged. The screening part includes a correction of +0.51 eV for its periodic images, with the electrons' permittivity of 4.7 to 5.2 that our DFT code gives in r²SCAN.", "Counted from the valence band's top, as the known error's measurements of such crystals are too, a shift tells as much of that top as of the atom's charge. Counted from the Fermi level, as most spectra are, the line would lie higher by up to that top's real distance from the conduction band. The top is r²SCAN's, whose error differs between kinds of state, so a small shift between two crystals with unlike tops may be the functional's.", "A positive shift is a higher binding energy than the reference's. The initial-state part is from the level's depth in the ground state, and the screening part is positive where the hole is screened less well than in the reference. Satellites, vibrations and surfaces are left out.", "The level's depth is from the crystal's own cell, and the screening part from two runs of the supercell with the same settings, with the hole and without. There the hole's atom is a species of its own, and the others may have softer PAW files.", "The reference was calculated at its measured structure.", "The remaining notes are on the crystal's structure and ground state.", "In a wide-gap oxide of Ti, V, Nb, Ta, Mo or W, the gap in r²SCAN is typically 0 to 15% below the measured edge of absorption, by our tests."], "values": {"binding_energy_from_the_valence_band_top_eV": 204.58, "binding_energy_shift_eV": 2.28, "initial_state_part_eV": 0.45, "screening_part_eV": 1.83, "counted_from": "the valence band's top", "reference_counted_from": "the Fermi level"}, "structure": {"cell": {"a": 4.821, "b": 5.689, "c": 5.093, "beta": 91.08}, "sites": [["Sc", "2e", 0, 0.1824, 0.25], ["Nb", "2f", 0.5, 0.6838, 0.25], ["O", "4g", 0.236, 0.1144, 0.5928], ["O", "4g", 0.2815, 0.3937, 0.0621]], "relaxed_in": "r²SCAN", "starting_structure": "a calculated one from the Materials Project"}, "ground_state": {"method": "r²SCAN", "program": "our DFT code", "energy_above_hull_meV_per_atom": 0, "magnetic_order": "none"}, "run_times": {"this_property": ["Our DFT code, r²SCAN DFPT permittivity and Born charges with their ground state (12 atoms, 72 k-points, further k-points of its own for the field's response): 8 s on 16 vCPUs (AMD EPYC).", "pydefect, image-charge correction: 1 s on 4 vCPUs (AMD EPYC).", "Its runs, timed or not, include those on its reference."]}}